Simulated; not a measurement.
{"formula": "TlYbI3", "space_group": "Cmcm", "property": "Bader charges", "method": {"name": "r²SCAN+rVV10, with Bader's analysis of the density", "program": "our DFT code", "known_error": "In our tests on over 100 crystals, our DFT code's and VASP's mean charges of an element differed by 0.01 e in the median, and by about 0.3 e at most, in perchlorates, where our DFT code's match a calculation with all the electrons."}, "notes": ["A Bader charge is not an oxidation state: in a salt it's usually smaller, and in an alloy it also counts how the atoms share the space.", "Our own script averages the atoms' charges, and gives any maximum of the density on a bond between two like atoms of a non-metal or metalloid to those atoms.", "The values leave out spin–orbit coupling.", "The remaining notes are on the crystal's structure and ground state.", "r²SCAN binds trivalent Yb too weakly, by about 0.6 eV for each Yb atom beyond its usual error, and divalent YbCl₂ by 0.4, in our tests against measurement.", "r²SCAN puts ytterbium's filled 4f states too high, so the real gap may be much wider than r²SCAN's.", "The ground state's two gaps alone don't show whether spin–orbit coupling has inverted the bands.", "With spin–orbit coupling a gap in r²SCAN+rVV10 is usually too narrow, unless the bands are inverted, so it needn't be nearer the real one than the gap without."], "values": {"mean_charges_e": {"Tl": 0.62, "Yb": 1.49, "I": -0.7}, "mean_basin_volumes_Å3": {"Tl": 32.2, "Yb": 17.9, "I": 47.4}}, "structure": {"cell": {"a": 4.482, "b": 14.856, "c": 11.551}, "sites": [["Tl", "4c", 0, 0.2539, 0.25], ["Yb", "4a", 0, 0, 0], ["I", "4c", 0, 0.9297, 0.25], ["I", "8f", 0, 0.3611, 0.5538]], "relaxed_in": "r²SCAN+rVV10", "starting_structure": "a calculated one from the Open Quantum Materials Database"}, "ground_state": {"method": "r²SCAN+rVV10", "program": "our DFT code", "energy_above_hull_meV_per_atom": 0, "magnetic_order": "none"}, "run_times": {"this_property": ["Our DFT code, r²SCAN+rVV10 single point with Bader charges (10 atoms, 120 k-points): 79 s on 4 vCPUs (Intel Xeon)."]}}